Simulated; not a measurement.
{"formula": "AgTaO3", "space_group": "P4/mbm", "property": "large polarons", "method": {"name": "r²SCAN, by Fröhlich's model and Feynman's solution of it, from the band masses, the Born charges and the vibrations at Γ", "program": "dft", "known_error": "In our tests on six simple semiconductors and halides, the electrons' coupling lay within 20% of the value that follows from measurements in five (listed by Devreese, arXiv:cond-mat/0004497) and was half of it in CuCl (whose measured phonon we took from memory), and holes, edges of d or f bands and compounds of Pb, Bi or Po weren't tested."}, "notes": ["The values leave out spin–orbit coupling.", "The remaining notes are on the crystal's structure and ground state.", "r²SCAN puts Cu's and Ag's filled d levels too high, so such a compound's gap is typically 0.8 to 1.5 eV too narrow, and can close."], "caution": "Some of these results are doubtful; see the notes after them.", "structure": {"cell": {"a": 5.537, "c": 3.964}, "sites": [["Ag", "2c", 0, 0.5, 0.5], ["Ta", "2a", 0, 0, 0], ["O", "2b", 0, 0, 0.5], ["O", "4g", 0.2044, 0.7044, 0]], "relaxed_in": "r²SCAN", "starting_structure": "a calculated one from the Open Quantum Materials Database"}, "values": {"electron_frohlich_coupling": null, "electron_polaron_binding_meV": null, "electron_polaron_mass_m_e": null, "hole_frohlich_coupling": null, "hole_polaron_binding_meV": null, "hole_polaron_mass_m_e": null, "mean_longitudinal_polar_phonon_meV": null}, "ground_state": {"method": "r²SCAN", "program": "dft", "energy_above_hull_meV_per_atom": 2, "magnetic_order": "none"}, "notes_on_the_results": {"notes": ["A vibration at Γ is imaginary, at 40i cm⁻¹, so the crystal would distort. That vibration's kinetic energy is 48% O, 30% Ag and 23% Ta. The model can't be solved with that vibration. ε∞, which doesn't depend on the vibrations, is 5.99."]}, "run_times": {"this_property": ["r²SCAN DFPT Γ-point phonons, permittivity and Born charges with their ground state (10 atoms, 175 k-points, 175-point k-mesh for the density and further k-points of its own for the field's response): 28 s on 16 vCPUs (AMD EPYC).", "r²SCAN single point with band energies, 6 runs (10 atoms, 72 k-points): from 4 s (bands at 14 k-points) to 7 s (bands at 49 k-points) on 4 vCPUs (AMD EPYC), summing to 28 s.", "Together these used 9.3 vCPU-minutes."]}}